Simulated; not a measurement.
{"formula": "Cs5AgO2Te", "space_group": "P4/mmm", "property": "effective masses", "method": {"name": "r²SCAN+rVV10 without spin–orbit coupling or phonons, as the bare bands' conductivity masses, averaged over each edge's carriers at 300 K", "program": "The DFT code and BoltzTraP2 26.3.1"}, "notes": ["A carrier's mass is the harmonic mean over directions.", "The distance to the next band is the least at one k-point, among the states within 0.1 eV of the edge.", "The remaining notes are on the crystal's structure and ground state.", "r²SCAN+rVV10 puts Cu's and Ag's filled d levels too high, so such a compound's gap is typically 0.6 to 1.1 eV too narrow, and can close."], "caution": "Some of these results are doubtful; see the notes after them.", "values": {"electron_mass_mₑ": 1.1, "electron_masses_by_direction_mₑ": {"in the ab plane": 1.3, "along c": 0.81}, "electron_density_of_states_mass_mₑ": 1.5, "effective_density_of_conduction_states_at_300_K_per_cm3": 4.6e+19, "conduction_bottom_at": "Γ", "distance_to_the_next_conduction_band_eV": 1.09, "hole_mass_mₑ": 2.0, "hole_masses_by_direction_mₑ": {"in the ab plane": 1.3, "along c": 29}, "hole_density_of_states_mass_mₑ": 6.8, "effective_density_of_valence_states_at_300_K_per_cm3": 4.5e+20, "valence_top_at": "Z", "distance_to_the_next_valence_band_eV": 0.0}, "structure": {"cell": {"a": 5.904, "c": 9.826}, "sites": [["Cs", "1a", 0, 0, 0], ["Cs", "4i", 0, 0.5, 0.2654], ["Ag", "1b", 0, 0, 0.5], ["O", "2g", 0, 0, 0.2958], ["Te", "1c", 0.5, 0.5, 0]], "relaxed_in": "r²SCAN+rVV10", "starting_structure": "a calculated one from the Alexandria database"}, "ground_state": {"method": "r²SCAN+rVV10", "program": "dft", "energy_above_hull_meV_per_atom": 24, "magnetic_order": "none"}, "notes_on_the_results": {"notes": ["Two bands meet at the valence top, to within 5 meV.", "The gap of these bands, 1.27 eV, is well under HSE06's with spin–orbit coupling, 2.25, so their edges may be other states than the real ones, or have other shapes."], "on_the_method": {"known_error": "These bands' gap is far from HSE06's, which our tests don't cover, and a light band's mass can then be off by a factor of two or more."}}, "run_times": {"this_property": ["r²SCAN+rVV10 single point with band energies, 2 runs (9 atoms, 36 k-points): 12 s (bands at 1 k-point) and 17 s (bands at 24 k-points) on 4 vCPUs (Intel Xeon).", "r²SCAN+rVV10 single point with band energies, 5 runs (9 atoms, 36 k-points): from 6 s (bands at 114 k-points) to 10 s (bands at 320 k-points) on 16 vCPUs (AMD EPYC), summing to 42 s.", "BoltzTraP2, band interpolation and Boltzmann transport (9 atoms, 3 bands, 519 irreducible k-points): 7 s on 4 vCPUs (Intel Xeon).", "Together these used 14 vCPU-minutes."]}}